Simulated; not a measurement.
{"property": "formation energy and charge levels of a defect in a 2D semiconductor or insulator", "host": "monolayer MoS₂ (2H)", "formula": "MoS2", "defect": "an adatom of F", "symbol": "F_ad", "series": ["Adatoms on monolayer MoS₂, with what is put in changing", "Monolayers with F as an adatom, with the host changing", "F_ad in monolayer MoS₂, with the biaxial strain changing"], "method": "Plane-wave PAW DFT in our DFT code, on a free-standing monolayer that repeats only in its plane, with no symmetry and no vibrations. r²SCAN+rVV10 made 79 rough relaxations in a cell of 48 sites at one k-point, from different sites, remade bonds, random moves and net spins, and from the lowest neutral shapes among 120 relaxations in the learned potential PET-MAD and in another. r²SCAN+rVV10 relaxed the lowest few at each charge in the main cell of 108 sites at Γ, and HSE06, which has no dispersion here, relaxed the lowest few of those, and each charge's shape at the next. r²SCAN+rVV10 also tried HSE06's lowest. rev-vdW-DF2 relaxed only r²SCAN+rVV10's lowest, or failing that HSE06's. Each of these three functionals has its own lattice, which is held. Forces were brought under 0.025 eV/Å. The charges from −2 to +2 were tried. The screened hybrid is a single point on HSE06's structure. It is r²SCAN with a share of exact exchange that follows the sheet's calculated screening, from 6% at short range to 100% at long range. Spin–orbit coupling is only in the values that name it, which are single points with any moment along the normal. Each listed charge's lowest state in the main cell was tested by our DFT code's search for lower electronic states. A charged cell is corrected to a lone defect by our own form of the dielectric-slab correction (after Komsa and others, Phys. Rev. X 4, 031044), with r²SCAN+rVV10's static polarisabilities and the far atoms' potentials. The large cell has 243 sites.", "lab_check_and_known_error": "This kind missed its lab check for levels, sites and ionisation energies, and passed it for the type of doping. The levels were measured by tunnelling in Mo and W dichalcogenides on substrates, while these sheets are free, and are themselves uncertain by 0.1 to 0.35 eV. With spin–orbit shifts added, HSE06's one-electron levels missed 21 measured depths by 0.30 eV on average (14% of the gap, against a mark of 10%), mostly by being shallower, and ordered 87% of clearly different pairs rightly. Its charge transition levels missed 12 by 0.29 eV (15%), the screened hybrid's by 0.27 (14%), and both ordered only 55% rightly. HSE06 had the measured type of doping in 24 of 26 cases, and the site, shape or spin in 10 of 14, some of them measured on thicker crystals, and two hosts' ionisation energies missed by 3% on average. Before doubtful measurements were set aside those were 25 of 29, 10 of 15 and, for three hosts, 6%. No formation energy was checked against a measurement. In r²SCAN+rVV10, and mostly in Mo and W dichalcogenides, a cell about twice as large moved formation energies and levels by 0.02 eV on average (under 1% of the mean energy or gap), though a shallow carrier's can move by 0.2. In that functional VASP repeated 49 formation energies to 0.02 eV on average (0.7% of their mean size), and 99 levels to under 0.01 eV (0.3% of the gap). In 59 cases from across this kind, a search with three times the starts found an HSE06 state that was over 0.1 eV lower (4% of a typical gap) at 10 of 195 charges, by up to 0.85 eV, though at none in a Mo or W dichalcogenide.", "definitions": "A defect counts as named while its guests stay near their sites and no other atom leaves its own by most of a bond. Other defects of the same atoms, such as swaps, weren't searched in full. Charge transition levels are thermodynamic, between the lowest shapes and spins found at each charge, and include the weakly screened energy of charging a sheet in vacuum. Of the band gaps, only the screened hybrid's and G₀W₀'s have that energy too, so a level just beyond another method's edge (a negative depth) can be inside a free sheet's gap. The screened hybrid's depths can be a few tenths of an eV too large, as its gap is mostly wider than G₀W₀'s and lacks spin–orbit coupling. A substrate or a dielectric would narrow the gap, and make donors and acceptors shallower. A carrier spreads over the cell if its mean weight on the outer half of the atoms is over 60% of that on all. A charge that is only such a carrier isn't counted, and a method that doesn't hold a charge has no value for its levels. A defect that is positive at mid-gap acts as a donor, and one that is negative as an acceptor, while a neutral one may still be a deep trap. There two charges are given where a level lies within 0.1 eV, and a neutral defect's spread carrier counts as given up. The screening length is 2π times the in-plane polarisability. One-electron levels are Kohn–Sham eigenvalues above that method's valence band, aligned by the far atoms with no charge correction. They're among the ten bands on either side of the last filled one, less those that spread over the cell. Without spin or spin–orbit coupling each holds two electrons. HSE06's solid reservoirs have r²SCAN+rVV10's cells, which are scaled to its own minimum unless they hold layers, chains or molecules. In a limit that is rich in one of the host's elements, the monolayer sets the other's, and no further compound is considered. A method in which the monolayer is unstable against its elements has no such limits. Heights count from the bent sheet, and nearest atoms are in Å from the defect's middle, with z along the normal. Moments are Hirshfeld's. A small v is a vacancy.", "notes": ["At the charge +2, r²SCAN+rVV10 didn't hold a further hole at the defect.", "At the charge -2, r²SCAN+rVV10 didn't hold a further electron at the defect."], "host_values": {"lattice_constants_Å": {"HSE06": [3.15], "r²SCAN+rVV10": [3.172], "rev-vdW-DF2": [3.17]}, "bonds_in_HSE06_Å": {"Mo–S": [2.39]}, "band_gap_eV": {"HSE06": 2.22, "screened hybrid": 2.75, "r²SCAN+rVV10": 1.77, "rev-vdW-DF2": 1.73, "r²SCAN+rVV10 with spin–orbit coupling": 1.73, "G₀W₀ from r²SCAN, on HSE06's structure": 2.49}, "valence_band_from_the_vacuum_eV": {"HSE06": -6.38, "screened hybrid": -6.66, "r²SCAN+rVV10": -6.16, "rev-vdW-DF2": -6.16, "r²SCAN+rVV10 with spin–orbit coupling": -6.12}, "static_screening_length_in_r²SCAN+rVV10_Å": 42.2, "formation_energy_eV_per_formula_unit": {"HSE06": -2.92, "r²SCAN+rVV10": -2.78, "rev-vdW-DF2": -2.68}}, "formation_energy_when_neutral_eV": {"from F₂ gas": {"HSE06": -0.25, "r²SCAN+rVV10": -0.53, "rev-vdW-DF2": -0.55, "r²SCAN+rVV10 in the large cell": -0.53}}, "energy_released_as_the_free_neutral_atom_joins_the_sheet_eV": {"HSE06": 1.03, "r²SCAN+rVV10": 1.39, "rev-vdW-DF2": 1.73, "r²SCAN+rVV10 in the large cell": 1.39}, "charge_with_the_Fermi_level_at_mid_gap": {"HSE06": "0", "screened hybrid": "0", "r²SCAN+rVV10": "0", "rev-vdW-DF2": "0"}, "charges_stable_within_the_gap": {"HSE06": [1, 0, -1], "screened hybrid": [1, 0, -1]}, "charge_transition_levels": [{"transition": "(+1/0)", "from_the_vacuum_eV": {"HSE06": -5.44, "screened hybrid": -5.56, "r²SCAN+rVV10": -5.57, "rev-vdW-DF2": -5.69, "r²SCAN+rVV10 with spin–orbit coupling": -5.57, "r²SCAN+rVV10 in the large cell": -5.57}, "above_the_valence_band_eV": {"HSE06": 0.93, "screened hybrid": 1.09, "r²SCAN+rVV10": 0.59, "rev-vdW-DF2": 0.47, "r²SCAN+rVV10 with spin–orbit coupling": 0.56, "r²SCAN+rVV10 in the large cell": 0.59}, "below_the_conduction_band_eV": {"HSE06": 1.29, "screened hybrid": 1.66, "r²SCAN+rVV10": 1.18, "rev-vdW-DF2": 1.25, "r²SCAN+rVV10 with spin–orbit coupling": 1.17, "r²SCAN+rVV10 in the large cell": 1.18}}, {"transition": "(0/-1)", "from_the_vacuum_eV": {"HSE06": -4.89, "screened hybrid": -4.96, "r²SCAN+rVV10": -4.99, "rev-vdW-DF2": -5.16, "r²SCAN+rVV10 with spin–orbit coupling": -4.99, "r²SCAN+rVV10 in the large cell": -5.0}, "above_the_valence_band_eV": {"HSE06": 1.48, "screened hybrid": 1.7, "r²SCAN+rVV10": 1.17, "rev-vdW-DF2": 1.0, "r²SCAN+rVV10 with spin–orbit coupling": 1.14, "r²SCAN+rVV10 in the large cell": 1.16}, "below_the_conduction_band_eV": {"HSE06": 0.74, "screened hybrid": 1.05, "r²SCAN+rVV10": 0.59, "rev-vdW-DF2": 0.73, "r²SCAN+rVV10 with spin–orbit coupling": 0.59, "r²SCAN+rVV10 in the large cell": 0.61}}], "agreement_of_the_methods": "HSE06, r²SCAN+rVV10 and rev-vdW-DF2 agree on the sign of the formation energy from the elements, and span 0.30 eV, or 55% of the largest. HSE06, screened hybrid, r²SCAN+rVV10 and rev-vdW-DF2 agree on its charge at mid-gap. From the vacuum, the 4 functionals' (+1/0) levels span 0.25 eV, or 11% of HSE06's gap. From the vacuum, the 4 functionals' (0/-1) levels span 0.27 eV, or 12% of HSE06's gap.", "states": [{"charge": 1, "method": "HSE06", "net_spin_μB": 0, "structure": "One F lies 1.40 Å beyond the sheet's outer plane of atoms, in line with a site of S along the normal, with 1 S at 1.58 Å.", "Bader_charges_e": ["F -0.67"], "one_electron_levels_in_the_gap_eV": {"HSE06": ["1.95: empty, 50% on S, 40% on Mo, 10% on F"], "r²SCAN+rVV10 with spin–orbit coupling": ["1.31 (×2): empty"]}, "charge_correction_eV": 0.76, "nearest_atoms": ["F 0.00 0.00 2.94", "S 0.00 0.01 1.36", "S 1.59 -2.75 1.56", "S 3.18 0.00 1.56", "S -1.60 -2.75 1.56", "S 1.58 2.77 1.56", "S -3.19 0.01 1.56", "S -1.59 2.77 1.56", "Mo -0.01 -1.87 0.01", "Mo 1.62 0.95 0.01", "Mo -1.63 0.95 0.01"]}, {"charge": 0, "method": "HSE06", "net_spin_μB": 1, "structure": "One F lies 1.65 Å beyond the sheet's outer plane of atoms, leaning from its nearest atom, with 1 S at 1.80 Å.", "largest_moments_μB": ["S 0.28", "F 0.27", "Mo 0.25"], "Bader_charges_e": ["F -0.56"], "one_electron_levels_in_the_gap_eV": {"HSE06": ["0.31: up, filled, 46% on S, 40% on Mo, 14% on F", "1.74: down, empty, 44% on S, 38% on Mo, 18% on F"], "r²SCAN+rVV10 with spin–orbit coupling": ["0.33: filled", "1.14: empty"]}, "nearest_atoms": ["F 0.00 0.00 3.21", "S -0.60 0.34 1.55", "S 2.55 0.35 1.56", "S 0.97 -2.39 1.56", "Mo 0.96 1.26 0.03", "Mo -0.62 -1.47 0.03", "S 0.95 3.10 1.56", "S -2.21 -2.38 1.56"]}, {"charge": -1, "method": "HSE06", "net_spin_μB": 0, "structure": "One F lies 1.69 Å beyond the sheet's outer plane of atoms, in a hollow, with 3 S at 2.46 Å. No covalent bond's length joins the F to the sheet.", "Bader_charges_e": ["F -0.75"], "one_electron_levels_in_the_gap_eV": {"HSE06": ["0.17: filled, 53% on Mo, 31% on S, 16% on F"], "r²SCAN+rVV10 with spin–orbit coupling": ["0.17 (×2): filled", "0.21 (×4): filled"]}, "charge_correction_eV": 0.91, "nearest_atoms": ["F 0.00 0.00 3.24", "S -1.56 0.90 1.56", "S 1.56 0.90 1.56", "S 0.00 -1.81 1.56", "Mo 0.00 1.80 0.00", "Mo 1.57 -0.91 0.00", "Mo -1.57 -0.91 0.00"]}], "run_times": ["r²SCAN+rVV10 single point in our DFT code (48 atoms): 16 s on 4 vCPUs (AMD EPYC).", "r²SCAN+rVV10 rough relaxations of the search, up to eight in turn, in our DFT code, 16 runs (49 atoms): 66 to 5,575 s each on 4 vCPUs (AMD EPYC, Intel Xeon).", "relaxations with a learned potential, and not DFT (49 atoms): 9 s on one shared H100.", "relaxations with the learned potential PET-MAD, and not DFT (49 atoms): 213 s on 16 vCPUs (AMD EPYC).", "r²SCAN+rVV10 single point in our DFT code, 5 runs (108 to 109 atoms): 28 to 56 s each on 16 vCPUs (AMD EPYC).", "r²SCAN+rVV10 relaxation in our DFT code, 6 runs (109 atoms): 33 to 140 s each on 16 vCPUs (AMD EPYC).", "HSE06 single point in our DFT code (108 atoms): 13 s on one H200.", "HSE06 relaxation in our DFT code, 7 runs (109 atoms): 91 to 754 s each on 16 vCPUs (AMD EPYC).", "HSE06 search for a lower electronic state in our DFT code, 3 runs (109 atoms): 881 to 1,171 s each on 16 vCPUs (AMD EPYC).", "r²SCAN+rVV10 search for a lower electronic state in our DFT code, 3 runs (109 atoms): 192 to 306 s each on 16 vCPUs (AMD EPYC).", "screened hybrid single point in our DFT code (108 atoms): 24 s on one H200.", "screened hybrid single point with a search for a lower electronic state in our DFT code, 2 runs (109 atoms): 876 to 925 s each on 16 vCPUs (AMD EPYC).", "rev-vdW-DF2 single point in our DFT code (108 atoms): 30 s on 16 vCPUs (AMD EPYC).", "rev-vdW-DF2 relaxation with a search for a lower electronic state in our DFT code, 3 runs (109 atoms): 42 to 170 s each on 16 vCPUs (AMD EPYC).", "r²SCAN+rVV10 spin–orbit single point in our DFT code (108 atoms): 11 s on one H200.", "r²SCAN+rVV10 spin–orbit single point with a search for a lower electronic state in our DFT code, 3 runs (109 atoms): 149 to 428 s each on 32 vCPUs (AMD EPYC).", "r²SCAN+rVV10 single point in our DFT code (243 atoms): 13 s on one H100.", "r²SCAN+rVV10 relaxation in our DFT code, 3 runs (244 atoms): 87 to 161 s each on 32 vCPUs (AMD EPYC, Intel Xeon).", "screened hybrid single point with a search for a lower electronic state in our DFT code, in which at least one calculation stopped for want of memory (109 atoms): 1,724 s on 16 vCPUs (AMD EPYC).", "screened hybrid single point with a search for a lower electronic state in our DFT code (109 atoms): 1,896 s on 60 vCPUs (Intel Xeon)."]}